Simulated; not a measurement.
{"material": "amorphous SiO₂/largely crystalline HfO₂ with an oxide layer of 75% Ti and 25% Pm", "family": "dipole layers between amorphous silica and largely crystalline hafnia", "design": {"dopant": "Ti", "codopant": "Pm", "share": 25}, "added_cations_1e14_per_cm2": {"Pm": 1.81, "Ti": 5.44}, "method": "Learned potentials made this structure. NEP89 quenched the two films, and PET-MAD relaxed them, and then, with every mass set to 25 u, melted the middle of the stack at 5000 K, held it at 3200 K for 4.5 ps, cooled it to 1400 K in 9 ps and then to 100 K, and relaxed it. r²SCAN in our DFT code at 500 eV (PAW, Γ point, dipole correction) then relaxed it for up to 12 steps, towards 0.12 eV/Å. Atoms tagged 0 stayed where the potentials put them, and those tagged 2 moved as one body. The undoped stacks' and crystalline oxides' values were calculated beforehand in our DFT code, with the same PAW files. A threshold shift is the vacuum step of a blank, which is the same stack with a layer of HfO₂, less this stack's. The learned potential is poor for open 4f shells, so it melted La in place of Pm, and only the DFT relaxation tells the two apart. There Pm is trivalent, with its 4f electrons held in the core, so their levels are left out of the gap.", "check_against_measurements": "This method missed its check: for six elements, differences between mean shifts were 0.32 V off, where 0.25 was allowed and predicting no change gives 0.44. That supports a large change's direction, and not its size. The other quantities are unchecked. No measured shift was compared for Pm. Measured with Ti alone, in other stacks: about +0.25 V for 1 nm of its oxide (Maeng et al., Applied Physics Letters 96, 082905, 2010).", "limits": "There is no silicon channel, gate metal or fixed charge, and the layer was put at the interface by hand. The potentials have no explicit long-range electrostatics. PET-MAD's energies favour large dipoles more than r²SCAN's do, so it probably exaggerates differences between layers. The slab's free faces can set its gap. The melt's height is fixed by an assumed volume for each oxide, which the added thickness mostly repeats.", "note": "This is one small glass. Its step scatters from glass to glass by 0.6 to 1.2 V, depending on the layer, so only the mean of many is a prediction. A state's shares are as our DFT code divides it among the atoms, and another division would give other shares.", "caution": "Some of these results are doubtful; see the notes after them.", "zero_of_the_shifts": "The blank only adds HfO₂ to HfO₂, which should shift nothing, yet its vacuum step lies 0.26 ± 0.05 V from that of the stack with no layer, for an unknown cause. So the zero of these shifts is unsure by about that much, and those from the blank were mostly more negative than the measured ones. This layer's mean shift is negative from the blank and positive from the stack with no layer, so the calculation doesn't show which way it moves a threshold.", "threshold_shift_of_all_cells_V": {"mean": -0.133, "standard_error": 0.073, "cells": 127, "mean_from_the_stack_with_no_layer": 0.135}, "r2SCAN": {"vacuum_step_hafnia_less_silica_eV": -0.85, "slab_gap_eV": 2.81, "highest_filled_state_shares": {"Si": 0.0, "O": 0.94, "Hf": 0.03, "Pm": 0.01, "Ti": 0.01}, "lowest_empty_state_shares": {"Si": 0.0, "O": 0.2, "Hf": 0.03, "Pm": 0.0, "Ti": 0.77}, "threshold_shift_V": -0.934, "largest_force_left_eV_per_angstrom": 0.078, "dopants": {"Pm": {"effective_coordination_number": 4.45, "oxygen_bond_angstrom": 2.319, "share_of_its_oxygens_on_Si": 0.27, "share_of_its_oxygens_on_Hf": 0.73}, "Ti": {"effective_coordination_number": 4.52, "oxygen_bond_angstrom": 1.883, "share_of_its_oxygens_on_Si": 0.18, "share_of_its_oxygens_on_Hf": 0.68}}, "Si_O_Si_bridges": 41, "oxygens_on_one_Si": 14, "O_O_bonds": 0}, "structure_from_the_learned_potentials": {"cell_angstrom": [10.5, 10.5, 29.0], "elements": "Si Si Si O O Si O Si O O O O O Si O Si O Si O O O Si O O Si O O O O O Si Si Si O Si Si O Si O O O O Si O Si O O O O O Si Si O O O Si Si O O O Si O O Si O O O O O O O O O O Hf O Hf Hf Hf O O Hf O O O O O O Hf Hf O Hf Hf O O Hf Hf O O Hf Hf Hf O O O Hf O Hf O Hf Hf O O O O O Hf O O Hf O O O O O O O O O O Hf O O O O O Hf O O Hf O O O Hf O O Pm O Ti O O O O O O O Ti O Ti Ti Ti O O Ti Pm O O", "tags": "01111111100001010101110111110010001100111110011111000000000100001001011121112222112112211221212212122121211122121112112211112121121122212122222111111111111111111111111", "positions_angstrom": [[6.223, 4.49, 6.528], [6.311, 4.086, 9.686], [10.127, 2.749, 11.55], [6.138, 2.616, 10.348], [9.995, 5.756, 11.252], [1.093, 5.817, 10.688], [0.981, 5.008, 9.291], [8.587, 4.045, 13.738], [9.98, 4.17, 14.509], [4.187, 0.811, 5.877], [7.568, 8.087, 5.979], [6.368, 3.982, 8.056], [7.666, 4.291, 5.78], [5.658, 0.531, 16.522], [9.73, 7.758, 7.46], [5.057, 1.961, 11.363], [4.166, 2.169, 8.071], [9.223, 0.051, 11.559], [9.373, 4.705, 7.714], [10.394, 1.153, 11.697], [5.709, 1.098, 12.539], [2.01, 10.008, 13.068], [4.89, 8.663, 6.332], [2.489, 1.041, 13.374], [8.338, 5.739, 11.324], [4.761, 7.325, 10.568], [7.502, 7.074, 10.855], [8.095, 0.705, 10.555], [3.679, 10.112, 8.171], [10.27, 10.38, 7.188], [7.283, 10.309, 9.443], [9.988, 9.17, 8.201], [6.169, 7.696, 6.788], [6.127, 0.39, 8.353], [6.241, 7.784, 10.062], [4.23, 5.92, 11.288], [9.416, 6.224, 5.43], [9.2, 7.764, 5.925], [9.824, 3.13, 10.011], [4.628, 5.999, 12.864], [9.799, 6.868, 17.691], [1.338, 7.393, 10.664], [1.002, 8.926, 10.478], [8.571, 9.499, 8.878], [10.389, 3.931, 8.727], [6.422, 9.356, 10.473], [7.708, 4.676, 10.265], [0.981, 3.443, 12.088], [2.624, 5.464, 11.29], [9.949, 7.485, 15.1], [9.216, 4.729, 6.084], [3.746, 9.859, 6.551], [6.428, 7.874, 8.411], [5.076, 3.48, 5.922], [2.205, 9.547, 6.01], [0.645, 10.102, 5.854], [0.906, 2.618, 6.185], [0.977, 9.071, 8.822], [0.717, 1.18, 5.382], [5.051, 4.917, 10.277], [3.995, 2.358, 6.451], [5.842, 6.102, 6.489], [2.51, 2.918, 6.059], [4.596, 0.791, 8.834], [4.27, 0.91, 10.396], [0.59, 2.769, 7.805], [10.373, 3.712, 5.508], [1.974, 9.787, 11.441], [10.183, 8.895, 5.159], [8.004, 5.37, 12.898], [8.507, 10.289, 13.0], [6.646, 0.829, 17.826], [9.746, 4.704, 22.019], [7.924, 0.68, 20.12], [6.572, 10.125, 13.395], [2.709, 0.96, 18.167], [0.997, 0.569, 22.312], [6.246, 8.478, 23.408], [2.742, 3.231, 23.411], [6.246, 9.952, 22.019], [7.683, 3.325, 20.045], [0.897, 10.217, 18.501], [6.245, 1.979, 21.826], [9.764, 0.94, 18.13], [4.644, 8.204, 19.04], [4.494, 1.935, 23.784], [0.996, 1.94, 23.784], [5.671, 6.006, 17.792], [8.241, 10.006, 18.457], [9.746, 3.233, 23.411], [2.747, 9.954, 22.025], [9.676, 7.008, 19.662], [6.243, 3.23, 23.41], [4.694, 3.207, 19.836], [0.996, 7.188, 23.784], [9.749, 8.482, 23.413], [3.482, 5.38, 16.305], [2.746, 1.982, 21.825], [5.8, 8.361, 13.334], [4.495, 0.568, 22.31], [4.493, 5.816, 22.304], [6.226, 4.951, 19.492], [6.249, 7.228, 21.822], [1.024, 3.424, 19.802], [7.992, 1.935, 23.782], [1.412, 8.136, 15.156], [4.618, 0.522, 20.058], [9.698, 2.532, 19.612], [7.997, 7.185, 23.778], [0.995, 5.821, 22.308], [2.681, 2.457, 19.722], [0.992, 4.382, 23.837], [6.393, 3.587, 17.879], [0.981, 6.311, 20.128], [4.23, 7.322, 15.767], [4.494, 4.376, 23.832], [6.297, 1.988, 19.602], [4.576, 1.647, 16.189], [9.752, 1.984, 21.827], [2.746, 8.48, 23.411], [1.103, 1.908, 16.04], [2.937, 3.64, 15.056], [9.853, 9.016, 19.308], [2.33, 8.99, 19.295], [7.994, 4.377, 23.833], [4.495, 5.818, 20.219], [9.748, 9.954, 22.024], [9.462, 3.635, 18.068], [7.958, 5.99, 20.085], [6.245, 4.702, 22.019], [2.936, 6.995, 19.651], [0.587, 9.772, 13.881], [4.497, 7.183, 23.777], [2.744, 7.231, 21.824], [9.756, 7.234, 21.825], [1.899, 6.174, 15.389], [7.994, 5.816, 22.306], [1.067, 0.897, 20.166], [2.742, 4.704, 22.022], [7.995, 0.566, 22.311], [4.498, 9.625, 23.836], [7.994, 9.626, 23.836], [0.998, 9.63, 23.841], [2.548, 2.977, 13.194], [8.83, 9.482, 16.549], [8.836, 2.983, 12.504], [9.868, 0.641, 15.314], [1.208, 9.435, 16.636], [5.713, 7.763, 17.314], [7.517, 3.406, 14.816], [2.88, 3.618, 17.639], [4.85, 9.709, 17.094], [5.372, 5.112, 15.325], [4.09, 3.047, 12.044], [9.979, 9.22, 11.024], [6.748, 7.627, 15.698], [6.816, 4.409, 16.246], [7.269, 8.246, 18.187], [8.66, 7.534, 16.317], [2.81, 2.256, 16.479], [5.351, 6.933, 14.361], [2.703, 6.241, 17.903], [6.602, 0.207, 15.263], [3.945, 9.853, 18.825], [0.085, 4.775, 16.587], [8.147, 5.586, 16.284], [2.81, 8.82, 13.829]]}, "structure_after_r2SCAN": {"cell_angstrom": [10.5, 10.5, 29.0], "elements": "Si Si Si O O Si O Si O O O O O Si O Si O Si O O O Si O O Si O O O O O Si Si Si O Si Si O Si O O O O Si O Si O O O O O Si Si O O O Si Si O O O Si O O Si O O O O O O O O O O Hf O Hf Hf Hf O O Hf O O O O O O Hf Hf O Hf Hf O O Hf Hf O O Hf Hf Hf O O O Hf O Hf O Hf Hf O O O O O Hf O O Hf O O O O O O O O O O Hf O O O O O Hf O O Hf O O O Hf O O Pm O Ti O O O O O O O Ti O Ti Ti Ti O O Ti Pm O O", "tags": "01111111100001010101110111110010001100111110011111000000000100001001011121112222112112211221212212122121211122121112112211112121121122212122222111111111111111111111111", "positions_angstrom": [[6.223, 4.49, 6.528], [6.286, 4.126, 9.658], [10.032, 2.844, 11.4], [6.162, 2.652, 10.306], [9.888, 5.843, 11.203], [1.022, 5.723, 10.778], [0.968, 4.984, 9.328], [8.639, 4.114, 13.635], [10.108, 4.254, 14.246], [4.187, 0.811, 5.877], [7.568, 8.087, 5.979], [6.368, 3.982, 8.056], [7.666, 4.291, 5.78], [5.687, 0.638, 16.131], [9.73, 7.758, 7.46], [5.056, 2.031, 11.309], [4.166, 2.169, 8.071], [9.314, 0.109, 11.511], [9.373, 4.705, 7.714], [10.428, 1.282, 11.587], [5.679, 1.217, 12.517], [2.085, 10.273, 12.843], [4.89, 8.663, 6.332], [2.409, 1.365, 12.998], [8.259, 5.825, 11.309], [4.678, 7.366, 10.495], [7.421, 7.157, 10.874], [8.105, 0.704, 10.552], [3.679, 10.112, 8.171], [10.27, 10.38, 7.188], [7.292, 10.327, 9.427], [9.988, 9.17, 8.201], [6.169, 7.696, 6.788], [6.127, 0.39, 8.353], [6.173, 7.83, 10.049], [4.223, 5.93, 11.209], [9.416, 6.224, 5.43], [9.2, 7.764, 5.925], [9.635, 3.12, 9.877], [4.729, 5.964, 12.735], [9.91, 7.022, 17.302], [1.324, 7.326, 10.714], [1.042, 8.873, 10.453], [8.571, 9.499, 8.878], [10.389, 3.931, 8.727], [6.392, 9.408, 10.474], [7.636, 4.768, 10.258], [0.843, 3.746, 11.747], [2.616, 5.422, 11.391], [10.037, 7.612, 14.665], [9.216, 4.729, 6.084], [3.746, 9.859, 6.551], [6.428, 7.874, 8.411], [5.076, 3.48, 5.922], [2.205, 9.547, 6.01], [0.645, 10.102, 5.854], [0.906, 2.618, 6.185], [0.977, 9.071, 8.822], [0.717, 1.18, 5.382], [4.985, 4.966, 10.13], [3.995, 2.358, 6.451], [5.842, 6.102, 6.489], [2.51, 2.918, 6.059], [4.596, 0.791, 8.834], [4.28, 0.934, 10.388], [0.59, 2.769, 7.805], [10.373, 3.712, 5.508], [2.055, 9.826, 11.265], [10.183, 8.895, 5.159], [7.948, 5.441, 12.884], [8.594, 10.382, 12.948], [6.679, 0.972, 17.414], [9.776, 4.889, 21.602], [7.976, 0.843, 19.705], [6.607, 10.14, 13.059], [2.766, 1.082, 17.787], [1.027, 0.754, 21.894], [6.276, 8.663, 22.991], [2.772, 3.416, 22.994], [6.276, 10.136, 21.602], [7.762, 3.467, 19.692], [0.934, 10.379, 18.129], [6.275, 2.164, 21.409], [9.799, 1.067, 17.656], [4.637, 8.29, 18.603], [4.524, 2.12, 23.367], [1.025, 2.124, 23.367], [5.875, 6.148, 17.507], [8.279, 10.175, 18.057], [9.775, 3.418, 22.994], [2.777, 10.139, 21.608], [9.699, 7.205, 19.272], [6.272, 3.415, 22.993], [4.712, 3.33, 19.49], [1.025, 7.372, 23.367], [9.778, 8.667, 22.996], [3.521, 5.475, 15.942], [2.776, 2.167, 21.408], [5.798, 8.391, 13.05], [4.525, 0.753, 21.893], [4.523, 6.001, 21.887], [6.278, 5.098, 19.208], [6.278, 7.413, 21.405], [1.053, 3.623, 19.434], [8.021, 2.12, 23.365], [1.489, 8.307, 14.807], [4.691, 0.637, 19.643], [9.741, 2.69, 19.201], [8.026, 7.37, 23.36], [1.024, 6.006, 21.891], [2.705, 2.656, 19.3], [1.021, 4.567, 23.42], [6.432, 3.692, 17.618], [0.991, 6.493, 19.724], [4.38, 7.382, 15.495], [4.524, 4.561, 23.415], [6.34, 2.151, 19.2], [4.618, 1.759, 15.767], [9.781, 2.169, 21.41], [2.776, 8.665, 22.994], [1.183, 1.928, 15.647], [2.944, 3.807, 14.722], [9.898, 9.194, 18.922], [2.362, 9.135, 18.903], [8.024, 4.562, 23.416], [4.508, 5.969, 19.814], [9.778, 10.139, 21.607], [9.535, 3.754, 17.628], [8.007, 6.154, 19.694], [6.274, 4.886, 21.602], [2.944, 7.136, 19.242], [0.648, 9.942, 13.587], [4.527, 7.368, 23.36], [2.774, 7.416, 21.407], [9.786, 7.418, 21.408], [1.98, 6.339, 15.006], [8.024, 6.001, 21.889], [1.065, 1.104, 19.741], [2.772, 4.889, 21.605], [8.025, 0.751, 21.894], [4.527, 9.81, 23.418], [8.024, 9.811, 23.419], [1.028, 9.815, 23.424], [2.494, 3.317, 12.857], [8.875, 9.57, 16.167], [8.782, 3.054, 12.385], [9.898, 0.71, 15.027], [1.201, 9.545, 16.289], [5.787, 7.884, 17.028], [7.653, 3.388, 14.72], [2.896, 3.706, 17.275], [4.872, 9.835, 16.724], [5.481, 5.132, 15.133], [4.111, 3.195, 11.85], [10.036, 9.26, 11.002], [6.879, 7.724, 15.376], [6.941, 4.504, 16.038], [7.319, 8.426, 17.889], [8.772, 7.658, 15.899], [2.847, 2.338, 16.089], [5.544, 6.976, 14.135], [2.684, 6.302, 17.53], [6.628, 0.189, 14.92], [3.979, 10.0, 18.428], [0.135, 5.029, 16.265], [8.302, 5.693, 15.908], [2.957, 9.201, 13.695]]}, "notes_on_the_results": {"known_limit": "Where our DFT code holds a lanthanide's 4f shell in the core, it uses pslibrary's PAW files with an added f projector. That projector was set by agreement with VASP, so a repeat in VASP isn't wholly independent. "}, "run_times": ["melt and quench of 2 cells with the learned potential PET-MAD, 64 runs (167 atoms): 2,032 to 8,424 s each on 4 vCPUs (AMD EPYC, Intel Xeon).", "r²SCAN relaxation in our DFT code, 128 runs (167 atoms): 123 to 1,285 s each on 16 vCPUs (AMD EPYC, Intel Xeon).", "HSE06 single point in our DFT code, 4 runs (167 atoms): 502 to 1,219 s each on 16 vCPUs (AMD EPYC, Intel Xeon)."]}